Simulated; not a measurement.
{"formula": "Fr2FeF6", "space_group": "I4/mmm", "property": "magnetic ground state among collinear orders", "method": {"name": "r²SCAN+U (U = 2.5 eV on Fe)", "program": "dft", "known_error": "On oxides and halides with a U in our tests, it told rightly whether a magnet has a net moment or is an antiferromagnet in 158 of 184, missed measured ordered moments by 0.3 μB on average, and gave an order to 10 of 11 that really have none."}, "notes": ["The moments are spins alone, and a site's is that within a sphere whose radius is about 0.4 of its atom's shortest bond.", "A label such as F2 counts that element's sites, in the structure's order.", "The values with spin–orbit coupling rest on a further run, with no atom moved and the spins started along c. All the others leave it out.", "Nearly all the compounds of Fr from which the hull is built are copies of like elements' compounds, so a missing competing phase is likelier than usual.", "In our tests on five chlorides and bromides, the gap in r²SCAN with a U was up to 1.5 eV too narrow. We have tested no fluoride, whose gap may be several eV too narrow.", "With a U, an order of the d orbitals can distort a crystal far more than it really does."], "caution": "Some of these results are doubtful; see the notes after them.", "structure": {"cell": {"a": 6.638, "c": 8.746}, "sites": [["Fr", "4d", 0, 0.5, 0.25], ["Fe", "2a", 0, 0, 0], ["F", "4e", 0, 0, 0.2023], ["F", "8h", 0.2007, 0.2007, 0]], "relaxed_in": "r²SCAN+U (U = 2.5 eV on Fe)", "starting_structure": "a guess, made by putting other elements into another crystal's structure, with its cell estimated from like compounds, by learned potentials and a fit to DFT's volumes"}, "values": {"magnetic_order": "ferromagnetic", "kind_of_order_is_decided_in_this_method": false, "net_moment_μB_per_formula_unit": 4.0, "magnetisation_T": 0.24, "site_moments_μB": {"Fe": 3.27, "F2": 0.09}, "with_spin_orbit": {"sizes_of_spin_moments_μB": {"Fe": 3.27}, "net_spin_moment_μB_per_formula_unit": 4.0}, "without_it_on_the_same_k_points": {"sizes_of_spin_moments_μB": {"Fe": 3.27}, "net_spin_moment_μB_per_formula_unit": 4.0}, "list_of_orders": [{"order": "parallel spins", "energy_meV_per_magnetic_atom": 0}, {"order": "spins opposed in half of the Fe–Fe pairs at 6.42 Å and all at 6.64 Å", "energy_meV_per_magnetic_atom": 0.1}, {"order": "spins opposed in half of the Fe–Fe pairs at 6.42 Å and half at 6.64 Å", "energy_meV_per_magnetic_atom": 0.2}, {"order": "spins opposed in all of the Fe–Fe pairs at 6.42 Å and none at 6.64 Å", "energy_meV_per_magnetic_atom": 0.5}]}, "ground_state": {"method": "r²SCAN+U", "program": "dft", "energy_above_hull_meV_per_atom": 0}, "notes_on_the_results": {"notes": ["By their coarse meshes of k-points, the list's energies can be several meV off.", "The lowest orders that were compared lie within 1 meV per magnetic atom of each other, so in this method the crystal would order only below about 10 K, if at all, unless other pairs of spins couple more strongly.", "The crystal's relaxation began in space group Fm-3m with 9 atoms in the primitive cell, and didn't keep that symmetry.", "The magnetic order is undecided, since the lowest states are too close to rank with confidence. One of them has opposed spins and no net moment, and the values are for another.", "This is the lowest state found from five collinear starts. The list's distances and energies, per Fe, are from rougher runs with fewer k-points, on the structure relaxed from parallel spins. With the full k-points, and relaxed only where that promised a gain, the best other state lies 0.1 meV per Fe higher. In the rougher runs, an opposed order at +0.1 meV per Fe has a gap in r²SCAN+U that is 0.10 eV wider than parallel spins'. The list leaves out the state without moments, which lies at +2880.", "The electrons with a U may settle in several states, and this is the lowest that a search found in this cell. The orbitals with a U have less symmetry than the starting structure, and the atoms were free to follow. A run that starts from free atoms' orbitals, with high parallel spins, ends instead in a metal. Before DFT's relaxation, which may have begun from a structure that a learned potential had relaxed, that lies 4 meV per atom above the lowest state that a search of the orbitals finds."]}}